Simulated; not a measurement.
{"material": "amorphous Tm₂O₃ on monolayer MoS₂", "family": "amorphous insulators on monolayer channels", "design": {"channel": "MoS2", "host": "Tm", "guest": null, "share": 0.3, "nitrogen": 0}, "what": "one periodic stack of amorphous Tm₂O₃ and monolayer MoS₂, with two interfaces", "formula": "Mo12Tm44H8O70S24", "method": "A stack is periodic, with one perfect trigonal prismatic sheet of 12 formula units between the two faces of a film of the insulator. The film was melted and quenched alone by the learned potential PET-MAD, with every mass set to 25 u, and four hydrogens on each face, which extra anions balance (two H₂O in an oxide). Restraints kept it within 21 Å, the anions apart, and each hydrogen on an anion near its face. That potential, with D3's dispersion, laid the sheet on the film and set the stack's height. Then r²SCAN+rVV10 relaxed its atoms for up to about eight steps at Γ, and r²SCAN at one other k-point lined up the sheet and the film's middle by the potentials at their atoms. The insulator's edges are medians over 6 cells of the glass alone, which PET-MAD quenched and r²SCAN relaxed. They are from PBE0 with 1/ε∞ of exact exchange, in one snapshot of PET-MAD's zero-point and 300 K vibrations. The sheet is cut from the 2H crystal, as r²SCAN+rVV10 relaxes that. Its edges are the free sheet's in HSE06, each moved as spin–orbit coupling moves r²SCAN's. The code is our DFT code, but for the crystal, the spin–orbit shifts and the glass's ε∞, which are VASP's.", "check_against_measurements": {"summary": "This method failed its check, against 20 barriers for holes by photoemission on MoS₂ and WS₂ of one or more layers. A change of insulator was 1.31 eV off (root mean square), where 0.5 was allowed and predicting no change gives 1.28. The values were 1.0 eV off, and the worst, one each of TiO₂ and ZnO, 2.5 eV. Three changes of channel on silica were 0.95 eV off, against 0.57. Six conduction edges by internal photoemission were from 0.4 eV too low to 1.4 eV too high. These figures are from before hydrogen was tethered to the anions in the melt. The channel's gap, which the barrier for electrons subtracts, is unchecked, as are the density, the permittivity and the bonds.", "properties": {}}, "known_limit": "Where our DFT code holds a lanthanide's 4f shell in the core, it uses pslibrary's PAW files with an added f projector. That projector was set by agreement with VASP, so a repeat in VASP isn't wholly independent.", "caveats": ["The barriers rest on the dipoles of the film's faces, which the potential and the assumed amount of hydrogen set, and the standard errors leave that out. The potential feels no long-range field, and nothing keeps a film unpolarised. So a stack's barriers are for the film's middle, between faces whose own can differ by 2 eV. An insulator that is grown on a sheet may meet it quite differently, and its screening of the sheet's gap isn't included.", "A stack has a gap if r²SCAN gives it over 0.3 eV at its one k-point. The others are averaged in, and the mean is unsound if they are the majority.", "The learned potential treated Tm as Lu. DFT has Tm with its 4f shell in the core, so the edges leave out any 4f levels.", "By our own rule, a cell is partly crystallised if its cations' strongest Bragg peak is over half a perfect crystal's. Glassy ones have 0.15 to 0.4 of it, and some lie between.", "The hybrid's gaps of these glasses can miss those of real films by about 2 eV either way. Silica's is 9.9 eV against a measured 8.9 (Afanas'ev and Stesmans, 2000).", "The quick quench leaves defects in some films, such as molecules of water, or silicon with under four anions."], "this_stack": {"electron_barrier_ev": 3.117, "hole_barrier_ev": 0.45, "r2scan_gap_at_one_k_point_ev": 0.628}, "mean_of_all_stacks": {"electron_barrier_ev": 3.193, "hole_barrier_ev": 0.374, "percent_with_a_gap": 100.0}, "partly_crystallised": false, "strongest_bragg_peak_of_the_cations": 0.338, "closest_pair_across_without_hydrogen": {"atoms": "S–O", "angstrom": 1.57}, "hydrogens_on_no_anion": 0, "oxygens_with_two_or_more_hydrogens": 0, "quench_ps": 14.1, "structure_from_learned_potential": {"lattice_angstrom": [[11.0, 0.0, 0.0], [-5.5, 9.526, 0.0], [0.0, 0.0, 23.29]], "sites_fractional": [["Mo", 0.1835, 0.6687, 0.0697], ["S", 0.8487, 0.334, 0.0032], ["S", 0.8506, 0.3405, 0.1362], ["Mo", 0.3515, 0.0021, 0.0731], ["S", 0.0181, 0.6705, 0.0017], ["S", 0.0153, 0.6689, 0.1345], ["Mo", 0.1827, 0.1713, 0.0714], ["S", 0.8499, 0.8372, 0.0025], ["S", 0.8486, 0.8351, 0.1367], ["Mo", 0.3492, 0.5023, 0.0711], ["S", 0.017, 0.1694, 0.0039], ["S", 0.0145, 0.1682, 0.1376], ["Mo", 0.5162, 0.8345, 0.0704], ["S", 0.1839, 0.5022, 0.0035], ["S", 0.183, 0.5034, 0.1375], ["Mo", 0.5164, 0.3371, 0.0726], ["S", 0.1858, 0.0045, 0.0062], ["S", 0.1785, 0.0016, 0.1367], ["Mo", 0.6832, 0.6708, 0.0692], ["S", 0.3499, 0.3353, 0.005], ["S", 0.3485, 0.337, 0.1388], ["Mo", 0.8498, 0.0016, 0.0702], ["S", 0.5145, 0.6682, 0.0031], ["S", 0.5179, 0.6695, 0.137], ["Mo", 0.6849, 0.1696, 0.0721], ["S", 0.3506, 0.8378, 0.0043], ["S", 0.3495, 0.8311, 0.1377], ["Mo", 0.8493, 0.5037, 0.0683], ["S", 0.5188, 0.1713, 0.0088], ["S", 0.5199, 0.1706, 0.1405], ["Mo", 0.0137, 0.8346, 0.0694], ["S", 0.6797, 0.5006, 0.0027], ["S", 0.6855, 0.5075, 0.1359], ["Mo", 0.017, 0.3363, 0.0705], ["S", 0.6825, 0.003, 0.0041], ["S", 0.6834, 0.0007, 0.1373], ["O", 0.96, 0.3182, 0.2468], ["Tm", 0.9584, 0.6517, 0.8031], ["Tm", 0.4027, 0.2256, 0.6464], ["Tm", 0.3317, 0.9755, 0.4144], ["O", 0.9029, 0.1449, 0.3716], ["O", 0.1984, 0.3149, 0.4225], ["O", 0.5788, 0.2553, 0.5969], ["Tm", 0.5647, 0.2333, 0.8502], ["O", 0.2477, 0.5787, 0.6629], ["O", 0.5418, 0.4767, 0.6371], ["O", 0.75, 0.4614, 0.2619], ["Tm", 0.7253, 0.5071, 0.59], ["O", 0.1414, 0.115, 0.8654], ["Tm", 0.1265, 0.1657, 0.5645], ["O", 0.3297, 0.6251, 0.5467], ["O", 0.45, 0.1069, 0.9166], ["O", 0.1668, 0.8158, 0.3613], ["Tm", 0.8062, 0.4393, 0.4615], ["Tm", 0.1206, 0.633, 0.4149], ["O", 0.0187, 0.4498, 0.4655], ["O", 0.4826, 0.4887, 0.3882], ["O", 0.1867, 0.3651, 0.7651], ["O", 0.7155, 0.261, 0.3322], ["Tm", 0.6147, 0.6186, 0.8306], ["O", 0.0116, 0.8054, 0.7352], ["Tm", 0.568, 0.1248, 0.5211], ["O", 0.8505, 0.4047, 0.5588], ["O", 0.4442, 0.9188, 0.5626], ["Tm", 0.2455, 0.1275, 0.2987], ["O", 0.9651, 0.0479, 0.6295], ["O", 0.7436, 0.2171, 0.4593], ["O", 0.6628, 0.7981, 0.5067], ["Tm", 0.7321, 0.926, 0.6171], ["O", 0.8939, 0.1206, 0.7698], ["O", 0.369, 0.8301, 0.7378], ["O", 0.0671, 0.5474, 0.7764], ["O", 0.3608, 0.0976, 0.8121], ["Tm", 0.9115, 0.3281, 0.7738], ["O", 0.7443, 0.1065, 0.5708], ["Tm", 0.0374, 0.5045, 0.6203], ["O", 0.399, 0.6707, 0.2912], ["Tm", 0.9167, 0.4462, 0.3039], ["O", 0.767, 0.8808, 0.7126], ["O", 0.4561, 0.9748, 0.337], ["Tm", 0.9389, 0.1296, 0.2858], ["O", 0.5033, 0.3972, 0.8422], ["O", 0.7208, 0.676, 0.3303], ["O", 0.4664, 0.2521, 0.2955], ["O", 0.659, 0.0987, 0.8414], ["Tm", 0.6231, 0.421, 0.3424], ["O", 0.0889, 0.3532, 0.5686], ["O", 0.7374, 0.6159, 0.7631], ["O", 0.8573, 0.7536, 0.8563], ["Tm", 0.4612, 0.7889, 0.4887], ["Tm", 0.2447, 0.9343, 0.7505], ["O", 0.9726, 0.0912, 0.4961], ["O", 0.1787, 0.2746, 0.2973], ["O", 0.2528, 0.113, 0.3896], ["Tm", 0.285, 0.4736, 0.348], ["O", 0.9077, 0.8445, 0.4238], ["O", 0.3309, 0.359, 0.5291], ["Tm", 0.6339, 0.6632, 0.6937], ["O", 0.4851, 0.6179, 0.7637], ["Tm", 0.3039, 0.2653, 0.7928], ["Tm", 0.7369, 0.2282, 0.6439], ["O", 0.1523, 0.8239, 0.8341], ["Tm", 0.9212, 0.9352, 0.7809], ["O", 0.5141, 0.9834, 0.4497], ["Tm", 0.3626, 0.5024, 0.6078], ["O", 0.8109, 0.4683, 0.6667], ["Tm", 0.6789, 0.0692, 0.3843], ["O", 0.8077, 0.7402, 0.6122], ["O", 0.706, 0.0086, 0.2824], ["O", 0.3132, 0.975, 0.2492], ["O", 0.7897, 0.4174, 0.8163], ["O", 0.1331, 0.5469, 0.3334], ["O", 0.6161, 0.9987, 0.6673], ["O", 0.1007, 0.7242, 0.6096], ["O", 0.8885, 0.5554, 0.3813], ["Tm", 0.2147, 0.4574, 0.4891], ["Tm", 0.2691, 0.769, 0.2937], ["Tm", 0.0387, 0.0882, 0.4091], ["O", 0.6936, 0.2158, 0.7373], ["Tm", 0.6752, 0.4054, 0.7387], ["Tm", 0.5561, 0.1262, 0.2728], ["Tm", 0.0205, 0.8612, 0.6455], ["O", 0.2441, 0.2795, 0.641], ["O", 0.6194, 0.8361, 0.3893], ["Tm", 0.9489, 0.7728, 0.3409], ["O", 0.274, 0.9949, 0.6529], ["Tm", 0.0644, 0.2094, 0.6978], ["O", 0.9515, 0.3226, 0.6801], ["Tm", 0.2718, 0.5901, 0.7525], ["Tm", 0.8726, 0.8289, 0.5164], ["O", 0.1307, 0.0789, 0.7445], ["Tm", 0.6659, 0.6877, 0.4227], ["Tm", 0.2393, 0.8975, 0.5515], ["O", 0.0125, 0.9826, 0.3102], ["O", 0.0769, 0.9464, 0.5555], ["O", 0.6922, 0.8599, 0.8276], ["O", 0.3601, 0.1015, 0.4992], ["Tm", 0.3842, 0.2939, 0.4495], ["Tm", 0.2459, 0.9961, 0.8873], ["O", 0.3145, 0.6224, 0.4262], ["O", 0.4567, 0.2846, 0.7293], ["O", 0.5945, 0.3431, 0.4317], ["Tm", 0.9036, 0.2426, 0.5141], ["O", 0.0335, 0.6814, 0.2675], ["Tm", 0.3992, 0.818, 0.6463], ["O", 0.7728, 0.6023, 0.5007], ["O", 0.5306, 0.7292, 0.6344], ["O", 0.2241, 0.8014, 0.4735], ["Tm", 0.6132, 0.7916, 0.3029], ["Tm", 0.6608, 0.9959, 0.7577], ["H", 0.2841, 0.9665, 0.2096], ["H", 0.0466, 0.3677, 0.2255], ["H", 0.007, 0.6836, 0.2282], ["H", 0.7519, 0.5242, 0.2329], ["H", 0.1084, 0.1535, 0.8945], ["H", 0.8849, 0.7856, 0.8951], ["H", 0.7167, 0.9103, 0.8634], ["H", 0.6371, 0.0483, 0.877]]}, "structure_after_r2scan": {"lattice_angstrom": [[11.0, 0.0, 0.0], [-5.5, 9.526, 0.0], [0.0, 0.0, 23.29]], "sites_fractional": [["Mo", 0.1472, 0.6586, 0.0627], ["S", 0.8169, 0.3275, 0.9959], ["S", 0.8167, 0.3281, 0.1305], ["Mo", 0.332, 0.0074, 0.065], ["S", 0.9815, 0.6601, 0.9963], ["S", 0.9812, 0.6569, 0.13], ["Mo", 0.1527, 0.1644, 0.0652], ["S", 0.8182, 0.83, 0.9963], ["S", 0.8148, 0.8273, 0.1328], ["Mo", 0.3203, 0.4959, 0.0629], ["S", 0.9857, 0.1611, 0.9975], ["S", 0.9841, 0.1614, 0.1318], ["Mo", 0.4844, 0.8291, 0.0623], ["S", 0.1508, 0.493, 0.996], ["S", 0.1526, 0.4948, 0.1299], ["Mo", 0.4823, 0.3202, 0.0636], ["S", 0.1494, 0.994, 0.0008], ["S", 0.1517, 0.9951, 0.1316], ["Mo", 0.6514, 0.6641, 0.063], ["S", 0.3167, 0.3265, 0.9957], ["S", 0.3202, 0.3295, 0.1316], ["Mo", 0.8182, 0.9951, 0.0642], ["S", 0.485, 0.6625, 0.9954], ["S", 0.4847, 0.6635, 0.1298], ["Mo", 0.6464, 0.1604, 0.0635], ["S", 0.3152, 0.8305, 0.9956], ["S", 0.3179, 0.8269, 0.1299], ["Mo", 0.8155, 0.4931, 0.0629], ["S", 0.4865, 0.1584, 0.9967], ["S", 0.492, 0.1651, 0.1356], ["Mo", 0.9781, 0.8225, 0.065], ["S", 0.6487, 0.4934, 0.9959], ["S", 0.6487, 0.4942, 0.1297], ["Mo", 0.9839, 0.3269, 0.0637], ["S", 0.6523, 0.9949, 0.9956], ["S", 0.6476, 0.993, 0.1308], ["O", 0.9818, 0.3325, 0.2434], ["Tm", 0.9629, 0.6506, 0.8054], ["Tm", 0.4128, 0.2217, 0.6586], ["Tm", 0.3426, 0.9827, 0.4154], ["O", 0.9106, 0.1486, 0.3701], ["O", 0.2101, 0.3221, 0.4227], ["O", 0.5866, 0.2535, 0.6058], ["Tm", 0.5789, 0.2462, 0.8377], ["O", 0.2581, 0.5746, 0.6674], ["O", 0.5649, 0.4712, 0.6522], ["O", 0.762, 0.4677, 0.2571], ["Tm", 0.7383, 0.5071, 0.5921], ["O", 0.1362, 0.0953, 0.8701], ["Tm", 0.1415, 0.1652, 0.5661], ["O", 0.3347, 0.6281, 0.5514], ["O", 0.4766, 0.1307, 0.9301], ["O", 0.1767, 0.8229, 0.3622], ["Tm", 0.816, 0.4418, 0.4608], ["Tm", 0.1312, 0.6371, 0.4153], ["O", 0.0275, 0.4535, 0.467], ["O", 0.4928, 0.4943, 0.3858], ["O", 0.1912, 0.3639, 0.7714], ["O", 0.7278, 0.2684, 0.3294], ["Tm", 0.6234, 0.6157, 0.8364], ["O", 0.0235, 0.8098, 0.7398], ["Tm", 0.5769, 0.1294, 0.524], ["O", 0.853, 0.3966, 0.5602], ["O", 0.4541, 0.9236, 0.5655], ["Tm", 0.2579, 0.1352, 0.2987], ["O", 0.9799, 0.0483, 0.6334], ["O", 0.7522, 0.2192, 0.4607], ["O", 0.6683, 0.7956, 0.5041], ["Tm", 0.7455, 0.9252, 0.6202], ["O", 0.9014, 0.1207, 0.7752], ["O", 0.3799, 0.8308, 0.7415], ["O", 0.0756, 0.5488, 0.7806], ["O", 0.3619, 0.0893, 0.8237], ["Tm", 0.9244, 0.3299, 0.7755], ["O", 0.7532, 0.1025, 0.5727], ["Tm", 0.0483, 0.5041, 0.6226], ["O", 0.4113, 0.6806, 0.2898], ["Tm", 0.9294, 0.4555, 0.3017], ["O", 0.7787, 0.8835, 0.7169], ["O", 0.4668, 0.9842, 0.3361], ["Tm", 0.9479, 0.1366, 0.2843], ["O", 0.502, 0.3948, 0.854], ["O", 0.7314, 0.6812, 0.3268], ["O", 0.4791, 0.2598, 0.2918], ["O", 0.6405, 0.0854, 0.8459], ["Tm", 0.634, 0.4289, 0.3401], ["O", 0.0992, 0.351, 0.571], ["O", 0.7461, 0.6162, 0.7674], ["O", 0.866, 0.753, 0.8606], ["Tm", 0.4656, 0.7918, 0.4917], ["Tm", 0.2535, 0.9345, 0.7551], ["O", 0.987, 0.0933, 0.4974], ["O", 0.1896, 0.283, 0.2959], ["O", 0.2647, 0.1219, 0.3896], ["Tm", 0.2973, 0.4813, 0.3484], ["O", 0.9138, 0.847, 0.4227], ["O", 0.3468, 0.3683, 0.531], ["Tm", 0.6391, 0.6672, 0.7001], ["O", 0.4921, 0.615, 0.7705], ["Tm", 0.3027, 0.2624, 0.8033], ["Tm", 0.7472, 0.2212, 0.646], ["O", 0.1584, 0.8175, 0.8399], ["Tm", 0.9309, 0.9382, 0.7856], ["O", 0.5241, 0.9881, 0.4514], ["Tm", 0.3746, 0.5035, 0.6103], ["O", 0.8442, 0.4819, 0.6654], ["Tm", 0.6878, 0.0782, 0.3855], ["O", 0.815, 0.7418, 0.6134], ["O", 0.7158, 0.0196, 0.2739], ["O", 0.3187, 0.9802, 0.2469], ["O", 0.7933, 0.4202, 0.8151], ["O", 0.1462, 0.5558, 0.3327], ["O", 0.6263, 0.9951, 0.6709], ["O", 0.1191, 0.7274, 0.6133], ["O", 0.8996, 0.5604, 0.3798], ["Tm", 0.2236, 0.4606, 0.4915], ["Tm", 0.2804, 0.7785, 0.2944], ["Tm", 0.0489, 0.0956, 0.4092], ["O", 0.7022, 0.2179, 0.7409], ["Tm", 0.6934, 0.4174, 0.7305], ["Tm", 0.5692, 0.1319, 0.2707], ["Tm", 0.0274, 0.8576, 0.6484], ["O", 0.2604, 0.2812, 0.6442], ["O", 0.6359, 0.8501, 0.3837], ["Tm", 0.9594, 0.7798, 0.3407], ["O", 0.2819, 0.9935, 0.6601], ["Tm", 0.0785, 0.2114, 0.7001], ["O", 0.9613, 0.3203, 0.6836], ["Tm", 0.281, 0.5915, 0.7574], ["Tm", 0.8801, 0.8271, 0.5163], ["O", 0.1457, 0.085, 0.7503], ["Tm", 0.6716, 0.6974, 0.4194], ["Tm", 0.2472, 0.8971, 0.5527], ["O", 0.0226, 0.9907, 0.3092], ["O", 0.0828, 0.9426, 0.5584], ["O", 0.6981, 0.8583, 0.8319], ["O", 0.3691, 0.1071, 0.5009], ["Tm", 0.3961, 0.3021, 0.4496], ["Tm", 0.2473, 0.9811, 0.8932], ["O", 0.326, 0.626, 0.4278], ["O", 0.4733, 0.2744, 0.7453], ["O", 0.6047, 0.3479, 0.429], ["Tm", 0.9121, 0.2423, 0.5161], ["O", 0.0458, 0.6888, 0.2659], ["Tm", 0.4056, 0.8153, 0.6484], ["O", 0.7876, 0.6024, 0.504], ["O", 0.54, 0.7263, 0.6365], ["O", 0.2393, 0.8064, 0.4741], ["Tm", 0.6272, 0.8019, 0.2978], ["Tm", 0.6663, 0.9934, 0.7613], ["H", 0.2789, 0.9667, 0.2089], ["H", 0.0825, 0.3798, 0.238], ["H", 0.0138, 0.6926, 0.2278], ["H", 0.7642, 0.5375, 0.2317], ["H", 0.0949, 0.1249, 0.8995], ["H", 0.8908, 0.791, 0.8989], ["H", 0.7154, 0.9118, 0.8668], ["H", 0.6139, 0.0396, 0.8827]]}, "definitions": "The barrier for holes is the channel's valence edge less the insulator's, and that for electrons is the insulator's conduction edge less the channel's. By our own rule, the glass's valence edge passes over one filled level for every 20 anions, which in oxides usually puts it 0.2 to 0.7 eV under the highest, and with nitrogen can put it further. Its conduction edge passes over up to as many empty levels that are spread over fewer than ten atoms.", "run_times": ["r²SCAN and HSE06 on the channel in our DFT code, 2 runs (3 to 12 atoms): 8 to 30 s each on 16 vCPUs (AMD EPYC, Intel Xeon).", "melt, quench and vibrations of the glass with PET-MAD, 6 runs (100 atoms): 1,040 to 2,305 s each on 4 vCPUs (AMD EPYC, Intel Xeon).", "r²SCAN relaxation of the glass in our DFT code, 6 runs (100 atoms): 101 to 878 s each on 16 vCPUs (AMD EPYC, Intel Xeon).", "levels of the glass in our DFT code, once with HSE06 and twice with dielectric-dependent PBE0, 6 runs (100 atoms): 205 to 472 s each on 16 vCPUs (AMD EPYC, Intel Xeon).", "melt and quench of the film with PET-MAD, 16 runs (122 atoms): 722 to 2,474 s each on 4 vCPUs (AMD EPYC, Intel Xeon).", "relaxation of the sheet on the film with PET-MAD and D3, 16 runs (158 atoms): 366 to 921 s each on 4 vCPUs (AMD EPYC).", "r²SCAN+rVV10 relaxation of the stack in our DFT code, 16 runs (158 atoms): 73 to 253 s each on 16 vCPUs (AMD EPYC, Intel Xeon)."]}